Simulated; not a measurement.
{"formula": "TlPbGeCl5", "space_group": "C2/c", "property": "orbital make-up of the electronic states", "method": {"name": "r²SCAN+rVV10, with Löwdin's projections of the states", "program": "our DFT code", "known_error": "In our tests on 61 crystals, our DFT code and VASP agreed within 0.05 eV on a centre and 1 point on a share nine times in ten, but another choice of orbitals often changes a share by 10 to 60% of itself, and typically moves a centre by 0.1 eV, or by 0.3 for an early metal's d and 0.7 for a metal's p."}, "notes": ["Our DFT code projects the states on free atoms' orbitals, made orthogonal by Löwdin's method, and our own script averages over energy, so counts and shares are approximate.", "A shell's centre is the mean energy of the middle 80% of its filled states, over all its element's atoms, and its marks are the means around their 10% and 90% points. Its count includes its share of the bonds, so a formally empty shell has one too.", "Energies are from the valence-band top, and states are counted down to −17 eV. A shell may have gaps between its marks, so its centre is a mean and needn't be a level. Weight in a distant band can pull a mark far out, and the centre too.", "The shares of the highest filled and the lowest empty state are means over any states that are degenerate with them. Those within 0.3 eV can differ, since a flatter band nearby can outweigh that state.", "The rest of the states lies in shells that aren't named, such as most elements' outer s, or in no orbital, as between the atoms.", "These states are calculated without spin–orbit coupling, which would split Pb 6p and Tl 6p.", "The remaining notes are on the crystal's structure and ground state.", "Without spin–orbit coupling, the gap in r²SCAN+rVV10 of a halide of Tl or Pb is typically about 10% too narrow.", "With spin–orbit coupling a gap in r²SCAN+rVV10 is usually too narrow, so it needn't be nearer the real one than the gap without."], "values": {"filled_shells": {"Tl 6s": {"electrons_per_atom": 2.0, "centre_eV": -3.22, "lower_mark_eV": -4.4, "upper_mark_eV": -0.6}, "Tl 6p": {"electrons_per_atom": 0.7, "centre_eV": null, "lower_mark_eV": null, "upper_mark_eV": -1.2}, "Pb 6s": {"electrons_per_atom": 2.0, "centre_eV": -6.35, "lower_mark_eV": -8.3, "upper_mark_eV": -0.8}, "Pb 6p": {"electrons_per_atom": 1.2, "centre_eV": null, "lower_mark_eV": null, "upper_mark_eV": -2.0}, "Ge 4s": {"electrons_per_atom": 1.9, "centre_eV": -5.47, "lower_mark_eV": -10.1, "upper_mark_eV": -0.2}, "Ge 4p": {"electrons_per_atom": 1.6, "centre_eV": null, "lower_mark_eV": null, "upper_mark_eV": -1.0}, "Cl 3p": {"electrons_per_atom": 5.4, "centre_eV": -2.23, "lower_mark_eV": -4.3, "upper_mark_eV": -0.9}}, "shares_within_0.3_eV_of_the_valence_band_top_percent": {"Cl 3p": 64, "Ge 4s": 19, "Ge 4p": 6, "Tl 6s": 4, "Pb 6s": 3, "Tl 6p": 2, "the rest": 1}, "shares_within_0.3_eV_of_the_conduction_band_bottom_percent": {"Pb 6p": 51, "Ge 4p": 22, "Cl 3p": 9, "Tl 6p": 6, "the rest": 12}, "shares_of_the_highest_filled_state_percent": {"Cl 3p": 62, "Ge 4s": 18, "Tl 6s": 13, "Ge 4p": 4, "Tl 6p": 1, "the rest": 1}, "shares_of_the_lowest_empty_state_percent": {"Pb 6p": 38, "Ge 4p": 32, "Cl 3p": 8, "Tl 6p": 5, "Ge 4s": 1, "the rest": 17}}, "structure": {"cell": {"a": 10.164, "b": 11.219, "c": 9.426, "beta": 112.43}, "sites": [["Tl", "4e", 0, 0.0809, 0.25], ["Pb", "4c", 0.25, 0.25, 0], ["Ge", "4e", 0, 0.4943, 0.25], ["Cl", "4e", 0, 0.8111, 0.25], ["Cl", "8f", 0.0157, 0.3477, 0.0769], ["Cl", "8f", 0.2181, 0.0092, 0.0952]], "relaxed_in": "r²SCAN+rVV10", "starting_structure": "a calculated one from the Alexandria database"}, "ground_state": {"method": "r²SCAN+rVV10", "program": "our DFT code", "energy_above_hull_meV_per_atom": 93, "magnetic_order": "none"}, "notes_on_the_results": {"notes": ["Part of Tl 6p lies far down, among the s bands, which pull its lower mark down to −14.6 eV, and can pull its centre too, which comes out at −4.81 eV, so neither is given as a value.", "Part of Pb 6p lies far down, among the s bands, which pull its lower mark down to −14.5 eV, and can pull its centre too, which comes out at −4.78 eV, so neither is given as a value.", "Part of Ge 4p lies far down, among the s bands, which pull its lower mark down to −14.7 eV, and can pull its centre too, which comes out at −4.59 eV, so neither is given as a value."]}, "run_times": {"this_property": ["Our DFT code, r²SCAN+rVV10 single point with density of states (16 atoms, 48 k-points, 448-point k-mesh for the density of states): 60 s on 16 vCPUs (Intel Xeon)."]}}